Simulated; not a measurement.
{"formula": "AgAlO2", "space_group": "Pna2_1", "property": "self-trapping of a carrier as a small polaron", "of": {"carrier": "electron"}, "method": {"name": "r²SCAN supercell at one k-point, searched from several distortions in PBEsol, with the carrier's self-interaction avoided by taking its energy from an orbital of the distorted, neutral cell and its forces from a run with a twentieth of it", "program": "VASP 6.6.1, with our DFT code for the permittivities", "known_error": "In 34 cases in oxides and halides, of which only three were free holes, it agreed with measurement on whether a carrier traps itself."}, "notes": ["A starting distortion around a single atom was calculated for Ag, and for no other element.", "The remaining notes are on the crystal's structure and ground state.", "A real form can lie above another if it is made at high pressure or temperature. DFT can also misrank two forms, as r²SCAN puts rutile above anatase, and hcp Co above bcc.", "r²SCAN puts Cu's and Ag's filled d levels too high, so such a compound's gap is typically 0.8 to 1.5 eV too narrow, and can close."], "values": {"trapping_energy_eV": 0.0}, "structure": {"cell": {"a": 5.395, "b": 6.97, "c": 5.417}, "sites": [["Ag", "4a", 0.053, 0.135, 0], ["Al", "4a", 0.0643, 0.6245, -0.0002], ["O", "4a", 0.0313, 0.5682, 0.3145], ["O", "4a", 0.1217, 0.1735, 0.4355]], "relaxed_in": "r²SCAN", "starting_structure": "a measured one from the Crystallography Open Database"}, "ground_state": {"method": "r²SCAN", "program": "our DFT code", "energy_above_hull_meV_per_atom": 83, "magnetic_order": "none"}, "notes_on_the_results": {"notes": ["The supercell has 64 atoms, and its images lie 10.3 Å apart. In that cell, at one mean-value k-point, away from Γ, VASP relaxed two starting distortions with PBEsol, in which none bound the electron, and then the likeliest of them with r²SCAN. In r²SCAN, at that k-point, the undistorted cell's lowest empty orbital is 52% on Ag and 44% on O, counting only what lies within spheres about the atoms, which would miss much of it if it is s-like.", "No self-trapped electron was found. From the likeliest starting structure it spread too far to count as localised in both functionals, even when the forces that it exerts on the atoms were artificially increased. So the trapping energy is given as 0. A large polaron, wider than the cell, isn't ruled out.", "The remaining notes are on the crystal's structure and ground state.", "The crystal lies 83 meV per atom above another structure of this formula, a measured one (COD 1509232) in space group P6_3/mmc."]}, "run_times": {"this_property": ["Our DFT code, r²SCAN single point (16 atoms, 54 k-points): 9 s on 4 vCPUs (AMD EPYC).", "Our DFT code, r²SCAN DFPT Γ-point phonons, permittivity and Born charges with their ground state (16 atoms, 96 k-points, further k-points of its own for the field's response): 84 s on 16 vCPUs (AMD EPYC)."]}}